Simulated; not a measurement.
{"formula": "Ba2SrMg", "space_group": "P4/mmm", "property": "plasma frequency and Fermi velocity", "method": {"name": "r²SCAN", "program": "The DFT code and BoltzTraP2 26.3.1", "known_error": "In our tests on 28 metals, its plasma frequencies missed the measured ones by 13% in the median and were mostly too high, most of all in the magnets Fe and FeSn, at 1.7 and 2.6 times the measured."}, "notes": ["BoltzTraP2 interpolated the bands from 105 irreducible k-points. The sums over the Fermi surface are at 300 K, without spin–orbit coupling. The plasma frequency is Drude's, unscreened. All electrons are taken to have one mean free path λ, which isn't calculated. Correlations that make electrons heavier are left out.", "These are the figures of the magnetic order that is given, and can change much with that order."], "caution": "The crystal's structure or ground state is in some doubt; see the notes after the results.", "values": {"plasma_frequency_eV": 2.65, "rms_fermi_velocity_1e5_m_per_s": 3.83, "resistivity_times_mean_free_path_1e-16_ohm_m2": 28.9, "lowest_plasma_frequency_eV": 2.23, "highest_plasma_frequency_eV": 2.83, "resistivity_times_mean_free_path_along_best_axis_1e-16_ohm_m2": 25.0, "resistivity_times_mean_free_path_along_worst_axis_1e-16_ohm_m2": 42.0}, "structure": {"cell": {"a": 4.41, "c": 10.824}, "sites": [["Ba", "2g", 0, 0, 0.3063], ["Sr", "1c", 0.5, 0.5, 0], ["Mg", "1d", 0.5, 0.5, 0.5]], "relaxed_in": "r²SCAN", "starting_structure": "a calculated one from the Alexandria database"}, "ground_state": {"method": "r²SCAN", "program": "dft", "energy_above_hull_meV_per_atom": 26, "magnetic_order": "ferromagnetic", "kind_of_order_is_decided_in_this_method": false}, "notes_on_the_results": {"notes": ["The plasma frequency is 2.83 eV in the ab plane and 2.23 along c, with a root mean square of 2.65.", "The resistivity times λ is 25.0 × 10⁻¹⁶ Ω m² in the ab plane and 42.0 along c, with a harmonic mean of 28.9.", "The mean plasma frequency is 1.86 eV for the majority spin and 1.88 eV for the minority spin, which add in squares. In these sums the two spins have 0.40 and 0.55 states per eV and atom, with root-mean-square velocities of 4.15 and 3.59 × 10⁵ m/s. With one relaxation time, the current's spin polarisation is 1%, in favour of the minority spin.", "The remaining notes are on the crystal's structure and ground state.", "The magnetic order is undecided, since no order with opposed spins was tried. DFT often gives a metal weak moments that the real one lacks, so this one's may not be real."]}, "run_times": {"this_property": ["r²SCAN single point with band energies, 3 runs (4 atoms, 968 k-points, spin-polarised): from 18 s (bands at 50 k-points) to 26 s (bands at 320 k-points) on 16 vCPUs (AMD EPYC), summing to 68 s.", "BoltzTraP2, band interpolation and Boltzmann transport, 2 runs (4 atoms, 9 bands): 3 s (50 irreducible k-points) and 4 s (105 irreducible k-points) on 4 vCPUs (Intel Xeon).", "Together these used 19 vCPU-minutes."]}}